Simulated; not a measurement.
{"formula": "Ba2AgTl3", "space_group": "Cm", "property": "electric field gradients and quadrupole couplings", "method": {"name": "r²SCAN", "program": "dft", "known_error": "In our tests on 74 crystals, 83 quadrupole couplings of various elements lay typically 10% from the measured ones, and within 25% four times in five, though small ones can be far off."}, "notes": ["The gradients are for atoms at rest. Vzz is the tensor's principal value of largest size. A coupling is the size of eQVzz/h, for the isotope's tabulated quadrupole moment Q (Stone, IAEA, INDC(NDS)-0833, 2021). A site's number counts its element's sites in the structure's order.", "Spin–orbit coupling is left out, which can move the gradients at and beside Tl. In our tests it moved some heavy elements' by next to nothing, and Bi's in Bi₂Se₃ by over half.", "We haven't compared a gradient at Tl1, Tl2 and Tl3 with measurement, so the known error doesn't cover it."], "values": {"sites": {"Ba1": {"Vzz_1e21_V_per_m2": -2.83, "asymmetry": 0.27, "Vzz_axis": "along b", "isotope": "137Ba", "quadrupole_coupling_size_MHz": 16.2, "highest_NQR_line_MHz": 8.18}, "Ba2": {"Vzz_1e21_V_per_m2": -1.69, "asymmetry": 0.79, "Vzz_axis": "along b", "isotope": "137Ba", "quadrupole_coupling_size_MHz": 9.63, "highest_NQR_line_MHz": 5.3}, "Ag": {"Vzz_1e21_V_per_m2": 6.51, "asymmetry": 0.06}, "Tl1": {"Vzz_1e21_V_per_m2": 21.5, "asymmetry": 0.05}, "Tl2": {"Vzz_1e21_V_per_m2": -7.51, "asymmetry": 0.08}, "Tl3": {"Vzz_1e21_V_per_m2": 18.5, "asymmetry": 0.02}}}, "structure": {"cell": {"a": 12.132, "b": 5.199, "c": 8.376, "beta": 131.94}, "sites": [["Ba", "2a", 0, 0, 0], ["Ba", "2a", 0.0817, 0, 0.5823], ["Ag", "2a", 0.3727, 0, 0.569], ["Tl", "2a", 0.3789, 0, 0.1885], ["Tl", "2a", 0.6922, 0, 0.9939], ["Tl", "2a", 0.7189, 0, 0.4069]], "relaxed_in": "r²SCAN", "starting_structure": "a calculated one from the Alexandria database"}, "ground_state": {"method": "r²SCAN", "program": "dft", "energy_above_hull_meV_per_atom": 17, "magnetic_order": "none"}, "notes_on_the_results": {"notes": ["At Ag, Tl1, Tl2 and Tl3, a coarser mesh of k-points may change the gradient by up to a quarter, or by 0.04 × 10²¹ V/m² where it is small."]}, "run_times": {"this_property": ["r²SCAN single point with electric field gradients, 2 runs (6 atoms): 9 s (1,008 k-points) and 49 s (2,304 k-points) on 16 vCPUs."]}}